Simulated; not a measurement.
{"formula": "MnCr2Se4", "space_group": "Fd-3m", "property": "band gap and magnetic moments under pressure", "method": {"name": "r²SCAN, from cells of slightly less and more volume with the shape and atoms relaxed, at 0 K", "program": "dft", "known_error": "In our tests of r²SCAN on nine mostly stiff crystals without moments, the gap's dE/d ln V was on average 1.0 eV from the measured one and its dE/dP 7 meV per GPa, though a soft crystal's error per GPa can be many times that, and those tests say nothing of a magnet's slopes."}, "notes": ["The remaining notes are on the crystal's structure and ground state.", "r²SCAN can choose the wrong magnetic order, or give one to a crystal that really has none."], "caution": "Some of these results are doubtful; see the notes after them.", "structure": {"origin_choice": 2, "cell": {"a": 10.66}, "sites": [["Mn", "8a", 0.125, 0.125, 0.125], ["Cr", "16d", 0.5, 0.5, 0.5], ["Se", "32e", 0.2608, 0.2608, 0.2608]], "relaxed_in": "r²SCAN", "starting_structure": "a calculated one from the Alexandria database"}, "values": {"gap_slope_with_pressure_meV_per_GPa": 8.7, "gap_slope_with_log_volume_eV": -0.65, "least_direct_gap_slope_with_log_volume_eV": -1.26, "log_moment_slope_with_log_volume": 0.3, "hydrostatic_bulk_modulus_GPa": 75.1}, "ground_state": {"method": "r²SCAN", "program": "dft", "energy_above_hull_meV_per_atom": 0, "band_gap_eV": 0.6, "magnetic_order": "ferromagnetic"}, "notes_on_the_results": {"notes": ["With 2% less and more volume (steps of 0.02 in ln V), and the shape and atoms relaxed, in the same magnetic order, the pressure changes by +1.57 and −1.44 GPa, which is a bulk modulus of 75.1 GPa.", "The r²SCAN gap changes by +12 meV when squeezed and by −14 meV when stretched, so dE/d ln V is −0.65 eV and dE/dP is 8.7 meV per GPa.", "The least direct gap changes by +24 meV when squeezed and by −26 meV when stretched, so its dE/d ln V is −1.26 eV and its dE/dP is 16.8 meV per GPa.", "The integral of the spin density's size, which is 1.72 μB per atom, changes by −0.59% when squeezed and by +0.60% when stretched, so d ln m/d ln V is 0.30. The net moment doesn't change.", "A slope of under 1 eV in the volume is within the method's error, so even its sign is unsure.", "The remaining notes are on the crystal's structure and ground state.", "The gap depends on the magnetic order: on the k-points of the final runs in r²SCAN, an order with opposed spins at +12.5 meV per Mn or Cr atom has a gap about 0.5 eV wider than the given order's.", "Without a U, the gap in r²SCAN of a compound with moments on an open d shell can be several times too narrow."]}, "run_times": {"this_property": ["r²SCAN relaxation in a fixed cell, 3 runs (14 atoms, 5×5×5 k-mesh, spin-polarised): from 12 s (2 steps) to 14 s (1 step) on 16 vCPUs, summing to 39 s.", "r²SCAN single point with band energies, 3 runs (14 atoms, 5×5×5 k-mesh, bands at 11 k-points, spin-polarised): 18 to 20 s each on 4 vCPUs (AMD EPYC), summing to 56 s.", "Together these used 14 vCPU-minutes."]}}